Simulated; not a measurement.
{"film": "amorphous Ga–Zn oxide (Ga:Zn = 5:1)", "defect": "an oxygen vacancy", "method": "Plane-wave PAW DFT in VASP 6.6.1, with the potentials In_d, Ga_d_GW, Zn, O and H, at 450 eV, in a periodic amorphous cell of about 72 metal atoms, made self-consistent at the one k-point (¼, ¼, ¼). Each run begins with a rough one in PBEsol, which in a charged cell gives a BRMIX warning, as it starts from neutral atoms. Every run is a single point at a structure that r²SCAN relaxed in our DFT code, in a cell that a learned potential had quenched. A defect's structure is a minimum from a search about one site. It needn't be the lowest there, nor its charge the stable one. The cell has one defect for about 100 O, and a uniform background cancels any charge. Its O are matched to the perfect film's by the least movement, which also names any vacant site, and a distance from the defect is from the nearest of that site and its H. The O K edge is the absorption of X-rays by one O's 1s electron, in the dipole approximation, as the mean of three polarisations. The cell is made self-consistent, without spin, with a whole 1s electron or half of one taken from that O and from the cell, in the meta-GGA r²SCAN or LAK. With that density held, the empty levels are found at four special k-points. A line's energy is its level, plus the cost in total energy of the whole hole in the same functional, plus one constant for each method, which puts crystalline ZnO's highest peak at 537.6 eV, the median of seven published spectra, which span 1.1 eV. Lines are Gaussians, 1 eV wide at half height, and there are no vibrations or excitations of a second electron. Everything is for 528 to 548 eV. The edge is where the cross-section first reaches 0.25 Mb, the mean energy is weighted by it, and a peak is a maximum that stands out by 3% of the highest. An initial-state shift is the depth of r²SCAN's 1s level with no hole, less the mean in the perfect cell. For that, the levels of the half of the atoms that lie furthest from the defect are aligned with the perfect cell's. The O is the hydroxyl's, or at a vacancy the one within 4 Å whose level the vacancy changes most, up or down. It's compared with the O at the same site of the perfect film. A film's spectrum would be the mean over all its O. The initial-state shifts aren't corrected for the charged defect's periodic images or background. In, Ga and Zn count as bonded to O within 2.65, 2.35 and 2.5 Å, and to H within 2.45, 2.2 and 2.25, and H to O within 1.3.", "film's_making": "The film is modelled by 8 cubic, periodic and stoichiometric cells of 174 atoms, with no surface and no hydrogen of their own. A learned potential cooled each from a melt, at 10 K/ps from 1,900 to 700 K, at no pressure. r²SCAN relaxed the cells to zero pressure, though a cube keeps a shear stress of about 1 GPa, and aged them: it put a vacancy (neutral, and +2) or a proton at each O, or a hydride beside each metal atom, relaxed, undid that and relaxed again, and kept any form that was over 0.04 eV lower with no O–O or metal–metal bond. A wider search can still find lower ones. A sputtered or ALD film isn't made so, and its structure may differ.", "known_errors": "At three sites in r²SCAN with a whole hole, a 3×3×3 mesh in place of the four k-points changed the cross-section by 1% on average, and moved the edge and peaks by at most 0.1 eV, though a faint peak can come or go. No larger cell was tried, and no second code has repeated a spectrum.", "lab_check": "Six measured peaks of crystalline β-Ga₂O₃, In₂O₃ and Mg(OH)₂ were compared with our nearest ones. On the scale that we had fixed beforehand, from the highest peaks of ZnO and MgO, r²SCAN's with a whole hole were 1.0 eV off on average, or 30% of the peaks' spacing, which misses our bar of 15%. That matched different peaks of MgO, so after seeing the spectra we set the scale here on ZnO alone. On it the miss is 0.5 eV (15%) with a whole hole in either functional, which is no fresh test. Half a hole does as well on the oxides, but gives no separate first peak in the hydroxide. The heights weren't checked, and we found no measured spectrum of a film like these or of a defect.", "series": "O K edges: oxygen vacancies in amorphous Ga–Zn oxide (Ga:Zn = 5:1)", "cell": {"name": "cell 5, site 145", "atoms_with_no_defect": "Ga60 Zn12 O102", "side_Å": 12.83, "film's_density_g/cm³": 5.2}, "charge": "+2", "metals_about_the_vacant_site_in_the_perfect_film": "Ga3", "atoms_within_4_Å_of_the_defect_or_described_below,_by_their_numbers_in_this_cell,_xyz_in_Å": "the vacant site: 0.00 0.00 0.00; O 112: 1.75 -0.30 0.36; Ga 37: 0.88 1.24 1.01; O 125: -0.31 2.06 -0.12; O 167: -0.34 0.60 2.27; Ga 44: -0.95 1.45 -1.69; Ga 54: 1.27 -1.73 1.44; Ga 22: -1.70 -0.58 2.29; O 78: 0.00 0.45 -2.98; O 148: -0.63 -2.23 2.08; O 134: 0.59 -2.52 -1.84; Ga 19: 1.08 -1.10 -2.92; O 143: 2.53 1.95 -0.90; Ga 15: 3.19 0.26 -0.90; O 154: -2.06 -2.62 -0.37; O 75: -3.16 -0.51 1.23; O 113: -2.67 1.10 -2.19; O 129: 2.10 2.40 1.75; O 160: 1.54 -3.32 0.65; O 137: 2.77 -0.66 -2.43; Ga 28: -1.22 -2.99 -1.94; O 86: 1.74 -1.30 3.15; O 108: -1.89 -1.57 -2.97; Ga 9: -1.46 3.58 0.70", "about_this_form": ["A wider search in r²SCAN has since found a lower form at this site and charge.", "The film doesn't go back once this defect is undone, so its changes include a lasting rearrangement."], "O": "atom 112", "is": "the most changed O within 4 Å", "neighbours_(and_how_many_O_each_metal_has)": "Ga at 1.86 Å (4 O), Ga at 1.89 Å (4 O), Ga at 1.98 Å (4 O)", "from_the_defect_Å": 1.81, "in_the_perfect_film": "Ga at 1.83 Å (4 O), Ga at 1.84 Å (4 O), Ga at 1.91 Å (4 O)", "moved_from_there_Å": 1.2, "initial-state_shift_in_r²SCAN_eV": 0.7, "of_which_the_change_from_the_perfect_film_eV": 0.79, "absorption_in_the_perfect_film": {"cross-section_in_Mb_at_every_0.5_eV_from_528_eV": {"r²SCAN, whole hole": "0.00 0.00 0.00 0.00 0.00 0.00 0.00 0.00 0.02 0.08 0.22 0.53 0.90 0.93 0.69 0.62 0.73 0.92 1.04 1.05 1.25 1.26 1.00 0.77 0.64 0.59 0.59 0.55 0.49 0.45 0.41 0.38 0.40 0.43 0.41 0.38 0.31 0.27 0.26 0.25 0.26", "r²SCAN, half a hole": "0.00 0.00 0.00 0.00 0.00 0.00 0.00 0.02 0.05 0.10 0.21 0.43 0.66 0.70 0.60 0.56 0.68 0.88 0.94 1.01 1.23 1.36 1.34 1.18 0.99 0.90 0.83 0.76 0.69 0.63 0.55 0.51 0.53 0.54 0.52 0.45 0.37 0.33 0.30 0.30 0.31", "LAK, whole hole": "0.00 0.00 0.00 0.00 0.00 0.00 0.00 0.01 0.03 0.09 0.24 0.53 0.85 0.87 0.69 0.64 0.76 0.95 1.01 1.01 1.17 1.16 0.95 0.74 0.61 0.55 0.56 0.53 0.48 0.45 0.42 0.39 0.40 0.41 0.41 0.37 0.31 0.26 0.25 0.25 0.26"}, "peaks_in_eV_(and_Mb)": {"r²SCAN, whole hole": "534.3 (0.97), 538.2 (1.31), 544.5 (0.43)", "r²SCAN, half a hole": "534.3 (0.72), 538.7 (1.37)", "LAK, whole hole": "534.2 (0.91), 538.2 (1.20)"}, "edge_eV": {"r²SCAN, whole hole": 533.06, "r²SCAN, half a hole": 533.11, "LAK, whole hole": 533.02}, "mean_energy_eV": {"r²SCAN, whole hole": 539.07, "r²SCAN, half a hole": 539.63, "LAK, whole hole": 539.05}}, "absorption_with_the_defect": {"cross-section_in_Mb_at_every_0.5_eV_from_528_eV": {"r²SCAN, whole hole": "0.00 0.00 0.00 0.00 0.00 0.00 0.00 0.00 0.02 0.09 0.38 0.95 1.30 1.24 1.18 1.04 0.89 0.83 0.76 0.74 0.73 0.70 0.68 0.69 0.63 0.52 0.47 0.44 0.37 0.31 0.30 0.32 0.38 0.41 0.40 0.36 0.33 0.34 0.37 0.40 0.48", "r²SCAN, half a hole": "0.00 0.00 0.00 0.00 0.00 0.00 0.00 0.01 0.03 0.11 0.30 0.63 0.91 1.04 1.20 1.23 1.17 1.09 0.97 0.89 0.86 0.84 0.90 0.97 0.84 0.69 0.65 0.60 0.49 0.40 0.38 0.44 0.49 0.50 0.47 0.41 0.40 0.39 0.41 0.48 0.55", "LAK, whole hole": "0.00 0.00 0.00 0.00 0.00 0.00 0.00 0.00 0.03 0.12 0.49 1.06 1.24 1.16 1.15 1.02 0.84 0.78 0.73 0.70 0.68 0.66 0.64 0.63 0.58 0.50 0.46 0.43 0.37 0.32 0.31 0.31 0.37 0.42 0.41 0.37 0.33 0.34 0.36 0.40 0.47"}, "peaks_in_eV_(and_Mb)": {"r²SCAN, whole hole": "534.1 (1.31), 544.6 (0.41)", "r²SCAN, half a hole": "535.3 (1.24), 539.4 (0.97), 544.3 (0.51)", "LAK, whole hole": "533.9 (1.25), 544.6 (0.43)"}, "edge_eV": {"r²SCAN, whole hole": 532.84, "r²SCAN, half a hole": 532.9, "LAK, whole hole": 532.73}, "mean_energy_eV": {"r²SCAN, whole hole": 538.68, "r²SCAN, half a hole": 539.12, "LAK, whole hole": 538.64}}, "change_from_the_perfect_film_eV": {"edge": {"r²SCAN, whole hole": -0.22, "r²SCAN, half a hole": -0.22, "LAK, whole hole": -0.28}, "mean energy": {"r²SCAN, whole hole": -0.39, "r²SCAN, half a hole": -0.51, "LAK, whole hole": -0.41}}, "run_times": ["r²SCAN ground state, with core levels and field gradients, in VASP, 2 runs (173 to 174 atoms): 496 to 636 s each on 16 vCPUs (AMD EPYC, Intel Xeon).", "r²SCAN single point with a core hole, and its absorption at that density, in VASP, 2 runs (173 to 174 atoms): 2,101 to 2,211 s each on 16 vCPUs (AMD EPYC, Intel Xeon).", "r²SCAN single point with half a core hole, and its absorption at that density, in VASP, 2 runs (173 to 174 atoms): 1,645 to 2,423 s each on 16 vCPUs (AMD EPYC, Intel Xeon).", "LAK single point with a core hole, and its absorption at that density, in VASP, 2 runs (173 to 174 atoms): 1,575 to 2,351 s each on 16 vCPUs (AMD EPYC).", "LAK ground state, with core levels and field gradients, in VASP, 2 runs (173 to 174 atoms): 611 to 699 s each on 16 vCPUs (AMD EPYC, Intel Xeon)."]}